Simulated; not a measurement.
{"formula": "LaPO4", "space_group": "P2_1/c", "property": "the electronic and static permittivities, Born charges and optical vibrations at Γ", "method": {"name": "the dielectric response, starting from the crystal as relaxed in LDA", "program": "our DFT code", "run_in": "LDA", "as_run": ["Our DFT code calculated the response to a field and the vibrations at Γ by perturbation theory in LDA, for the relaxed crystal."], "by_quantity": ["birefringence: LDA, of the electrons alone, at long wavelengths; in size", "refractive index: LDA, of the electrons alone, at long wavelengths"], "in_general": "Perturbation theory gives the electronic permittivity and, except in most magnets, the Born charges. Where it can't take the ground state's functional, another stands in. Harmonic vibrations give the ions' part. Against measurements, r²SCAN's electronic permittivity was typically 5% off (HSE06's 2%), at worst 31% high or 66% low, and the top frequency 3%. Across 120 crystals, r²SCAN's static permittivity was typically 4% off below 20, and 21% above. Our DFT code gives the electrons' response and force constants. A repeat uses VASP. Our own scripts take slopes where runs give only forces or Berry phases, impose symmetry and sum rules, find the modes, and apply Gonze and Lee's formulas."}, "notes": ["Our DFT code calculated the response to a field and the vibrations at Γ by perturbation theory in LDA, for the relaxed crystal."], "structure": {"cell": {"a": 6.414, "b": 6.988, "c": 8.173, "beta": 126.57}, "sites": [["La", "4e", 0.178, 0.1598, 0.2807], ["P", "4e", 0.3092, 0.6647, 0.1954], ["O", "4e", 0.1145, 0.6671, 0.6187], ["O", "4e", 0.1965, 0.506, 0.2515], ["O", "4e", 0.3297, 0.6094, 0.0233], ["O", "4e", 0.4129, 0.2167, 0.1268]], "relaxed_in": "LDA", "starting_structure": "a measured one from the Crystallography Open Database"}, "values": {"electronic_permittivity": 3.64, "static_permittivity": 12.0, "refractive_index": 1.907, "birefringence": 0.059, "lowest_optical_vibration_at_Γ_in_cm⁻¹": 87, "highest_vibration_at_Γ_without_the_longitudinal_shift_in_cm⁻¹": 1087, "highest_vibration_at_Γ_with_the_longitudinal_shift_in_cm⁻¹": 1163}, "notes_on_the_results": {"notes": ["Electronic permittivity ε∞, with the ions held: 3.56 along b, and from 3.57 to 3.78 in the plane of a and c, with a mean of 3.64. Well below the gap and above the vibrations, the mean gives a refractive index of 1.907, and the birefringence is 0.059.", "Born charges in e, as means over directions: La +4.30, P +3.66 (principal values +3.35, +3.42 and +4.22), O1 −2.01 (principal values −2.63, −1.84 and −1.57), O2 −2.00 (principal values −2.96, −1.99 and −1.04), O3 −1.98 (principal values −2.77, −1.91 and −1.27), O4 −1.96 (principal values −2.85, −2.03 and −1.01).", "Static permittivity, with the ions free and the cell held: 11.2 along b, and from 11.6 to 13.1 in the plane of a and c, with a mean of 12.0. Of the 8.34 that the ions add to the mean, 1.68 comes from the vibration at 208 cm⁻¹ (kinetic energy 48% O and 45% La), 1.00 from that at 199 cm⁻¹ (68% O, 22% La and 10% P) and 0.98 from that at 149 cm⁻¹ (77% O and 14% La). The lowest vibration that adds 0.1 or more is at 91 cm⁻¹ (78% La and 17% O), and adds 0.18. The polar vibrations' mean frequency, weighted by what each adds and taken over inverse squares, is 187 cm⁻¹.", "Optical vibrations at Γ, without the longitudinal shift, run from 87 to 1087 cm⁻¹, and number 69. The lowest one's kinetic energy is 71% La and 24% O, and the highest one's 58% O and 42% P. With the field that a long polar wave brings, the highest frequency in any direction is 1163 cm⁻¹."]}, "run_times": {"this_calculation": ["Our DFT code, LDA DFPT Γ-point phonons, permittivity and Born charges with their ground state (24 atoms, 36 k-points): 3.2 min on 16 vCPUs (AMD EPYC)."]}}